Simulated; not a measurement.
{"subject": "A step of wet etching: the Hf–O bond of Hf(OH)₃–OTi(OH)₃, attacked in water by HCl, with 3 further water molecules", "context": "The cluster is a free molecule that stands for one site of doped or mixed HfO₂, with no lattice to hold it. A metal starts with at most four neighbours here, fewer than it has in many solids, and so may react far more easily than its film. Its levels include its uptake of water, which is taken to be fast, so they aren't like for like with a nonmetal's. It can take up only the case's own few waters, which it shares with any second metal, so it may still have too few. The etchant is met in hydrochloric acid and the SC-2 clean. Clusters and etchants are crossed systematically, so this needn't be a workable etch, and one step's rate isn't a film's etch rate.", "cluster_smiles": "[OH][Ti]([OH])([OH])[O:2][Hf:1]([OH])([OH])[OH]", "etchant_smiles": "[ClH:3]", "numbered_atoms": "1 is the centre, 2 leaves it, and 3 or an atom like it attacks. Protons on N, O, S and halogens are free to move, so the names are of the starting forms.", "total_charge": 0, "method": {"search": "A learned potential (OrbMol-v2), with a correction for the solvent that we fitted to DFT, searched at random for the complexes, intermediates and saddles, with protons passing directly or by way of the other molecules. It kept only paths on which the named etchant breaks the named bond, though a water may bind the centre too, and which leave the cluster's other bonds whole. So an attack by another of the molecules, on another bond or on a capping group may be faster. It also left out structures with a further bridge to a metal, which can be much lower. Most of that search ran on a quicker network that we taught to copy the potential, which then refined the lowest. A second search tried more of the waters on each metal, and other ways of sharing them and their protons, at the minima and saddles of the likelier paths, and a third did so again at those that then seemed to decide the barrier. DFT converged those that seemed clearly lower, and ωB97M-V chose among them. B3LYP-D4 binds each of a metal's ligands about 10 kJ/mol more weakly than ωB97M-V. That, and its liking for H₃O⁺, were then allowed for in choosing those forms, the paths and the side wells. All structures are closed shells, so no path by way of radicals, or of the solid's own electrons and holes, was searched.", "structures_and_vibrations": "B3LYP-D4 in PySCF, in a C-PCM continuum of water with SMD's radii (but at least 2 Å for metals), then converged the lowest candidates, followed each saddle downhill to both its ends by relaxations in short steps, and gave the vibrations, by differences of its forces. Its basis is def2-SVP on H to F, and def2-TZVP on heavier atoms without the main groups' f functions, with diffuse functions on N, chalcogens and halogens. Every structure, vibration and energy here is from DFT or beyond. ", "energies": "Final energies are single points by PySCF, in the def2-TZVPD basis with density fitting, in SMD's continuum of water at 25 °C, with SMD18's radii for Br and I and at least 2 Å for each metal. Elements past Kr have def2's scalar-relativistic core potentials, and there is no other relativity, no spin–orbit coupling and no counterpoise correction. The second continuum is C-PCM, with 1.2 times the van der Waals radii (1.32 Å for H, and at least 2.4 Å for metals) and no surface tensions. The values in a vacuum are on the same structures. There most ions with two or more negative charges don't bind their last electrons, which only the basis holds in. CCSD(T) is a composite estimate of its basis limit in a vacuum, with ωB97M-V's solvation energy added: Hartree–Fock in quadruple zeta, MP2's correlation extrapolated from triple and quadruple zeta (both by PySCF), and Psi4's DLPNO-CCSD(T) less its local MP2 in triple zeta, with its normal cut-offs, but for a tight one on pairs and looser ones on triples. The bases are jun-cc-pV(n+d)Z for H, B to F and Al to Cl, cc-pwCVnZ for the d block, and aug-cc-pwCVnZ less its highest diffuse shell for the heavier p block, with core potentials from Cu on. The d block's outer cores and the heavier p block's d shells are correlated, and other cores are frozen. On 14 small reactions of ours, the local approximation was 0.014 eV (0.6% of their mean size) from canonical CCSD(T) on average, and at most 0.04 eV (3%), and bound every complex a little too weakly.", "charges_and_bond_orders": "Charges, Wiberg's bond orders (both in intrinsic atomic orbitals) and frontier levels are ωB97M-V's in SMD. Atoms are numbered by their lines in that point's own structure, and angles are in degrees.", "free_energies": "A free energy adds to each method's energy the zero-point and thermal terms of a rigid rotor and harmonic oscillator, with Grimme's free-rotor entropy for soft modes, at 1 mol/L. Each state is the lowest arrangement that was found for it, with no symmetry number or entropy of conformers, so values are for one bond. Changes of conformer and of hydrogen bonds, the moves of protons away from an intermediate's centre or within the reactants' and products' complexes, and a metal's uptake of water are all taken to be fast.", "barriers_and_rates": "The barrier is the largest rise in free energy along the path, from the separate reactants, their complex, or any intermediate that is reached before that rise's top. B3LYP-D4, with estimated thermal terms, judges which minima off the path are so reached. But where such a minimum seemed deep enough to raise the barrier, and its way in lay within about 30 kJ/mol of that top, ωB97M-V at 25 °C settles it for all methods. Every method's barrier is along the path that is lowest by ωB97M-V, which needn't be its own lowest. Rates are Eyring's, with no tunnelling or recrossing. The continuum is that of pure water at 25 °C at every temperature, which is a rough stand-in for a hot or concentrated bath, and its own entropy is counted in the energy. Bringing molecules together costs a gas's entropy here, so a barrier from the separate reactants probably grows too fast with temperature, by roughly 15 kJ/mol in 100 K, and these rates give no reliable activation energy."}, "known_errors": "These calculations missed their check against measurements, in every method. On 31 measured rates of molecules in water, ωB97M-V's barriers are 13 kJ/mol (17%) off on average, which is over a hundredfold in rate. It orders 49 of 53 clearly different pairs of molecules' rates rightly, but its differences are about as far off as the measured ones are large. Against 19 etch rates of Si, Ge and their compounds, each taken as one site's barrier, it's 27 kJ/mol (30%) off, and orders only 16 of 21 clear pairs rightly, so it doesn't predict selectivities. Its 22 activation energies are 30 kJ/mol (51%) too low on average. No molecule tested an oxidation, fluoride's attack on Si, or any bond of Si or Ge but Si–O, and nothing tested HfO₂, ZrO₂, a low-k film or any III–V compound but AlN. For metals, ωB97M-V's barriers are 15 kJ/mol (29%) too low on average for eight exchanges on dissolved Al and Ga. Against nine etch rates of metals' oxides they are 44 (54%) too low, and order only 8 of 14 clear pairs rightly. In our own tests, three new searches in place of the one, with an earlier and less thorough way of following them up, moved 102 barriers by 4 kJ/mol (6%) on average, 13 of them by over 10, and by at most 26. Converging and vibrating the structures again in a triple-zeta basis on every atom moved 21 smaller cases' barriers by 1.2 kJ/mol (1.4%) on average, and by at most 4. The forces leave out the grid's response. Adding it, on a finer grid, moved 34 structures' free energies by 0.3 kJ/mol on average (0.4% of a typical barrier), and by at most 3.", "separate_reactants": {"about": "The zero of every level is the cluster alone at 1 mol/L, and the etchant together with its waters at 1 mol/L, each in the continuum. That leaves out the coming together of Cl⁻ and H₃O⁺ from a dilute bath, whose free energy is +22 kJ/mol by ωB97M-V at 1 mol/L, from three waters round each. Its metal has taken up no more water there, so the other levels include any that it then binds.", "cluster": {"centre": "Hf6", "centre's_charge": 1.89, "centre's_neighbours": [{"atoms": "Hf6–O5", "group": "O(Ti), which leaves", "length_ang": 1.998, "bond_order": 0.81, "charge": -0.8, "hydrogen_bonds_accepted": 0}, {"atoms": "Hf6–O7", "group": "OH", "length_ang": 1.988, "bond_order": 0.88, "charge": -0.87, "hydrogen_bonds_accepted": 0, "angle_from_the_leaving_atom": 112}, {"atoms": "Hf6–O8", "group": "OH", "length_ang": 1.979, "bond_order": 0.9, "charge": -0.86, "hydrogen_bonds_accepted": 0, "angle_from_the_leaving_atom": 114}, {"atoms": "Hf6–O9", "group": "OH", "length_ang": 2.001, "bond_order": 0.81, "charge": -0.85, "hydrogen_bonds_accepted": 1, "angle_from_the_leaving_atom": 101}], "highest_filled_eV": -10.966, "lowest_empty_eV": 0.52}, "etchant_with_its_waters": {"molecules": "Cl⁻ + H₃O⁺ + 2 H₂O", "highest_filled_eV": -9.665}}, "mechanism": "binding first: the metal takes a new group, beside its waters or in place of one, and the bond breaks afterwards", "lowest_path_found": [{"point": "the reactants' complex", "molecules": "HfTiH₁₁O₉⁺ + Cl⁻ + H₂O", "free_energy_at_25_C_kJ_per_mol": {"ωB97M-V": -91.6, "PBE0-D3(BJ)": -75.9, "r²SCAN-D4": -81.9, "LC-ωPBE-D3(BJ)": -89.4, "ωB97M-V in C-PCM": -117.0}, "energy_without_thermal_terms_by_ωB97M-V_kJ_per_mol": -157.7, "centre": "Hf6", "centre's_charge": 1.74, "centre's_neighbours": [{"atoms": "Hf6–O5", "group": "O(Ti), which leaves", "length_ang": 2.071, "bond_order": 0.64, "charge": -0.77, "hydrogen_bonds_accepted": 0}, {"atoms": "Hf6–O7", "group": "OH", "length_ang": 1.993, "bond_order": 0.88, "charge": -0.85, "hydrogen_bonds_accepted": 0, "angle_from_the_leaving_atom": 99}, {"atoms": "Hf6–O8", "group": "OH", "length_ang": 1.993, "bond_order": 0.88, "charge": -0.85, "hydrogen_bonds_accepted": 0, "angle_from_the_leaving_atom": 164}, {"atoms": "Hf6–O9", "group": "OH₂", "length_ang": 2.302, "bond_order": 0.32, "charge": -0.71, "hydrogen_bonds_accepted": 0, "angle_from_the_leaving_atom": 81}, {"atoms": "Hf6–O12", "group": "OH₂", "length_ang": 2.219, "bond_order": 0.41, "charge": -0.69, "hydrogen_bonds_accepted": 0, "angle_from_the_leaving_atom": 86}, {"atoms": "Hf6–O13", "group": "OH₂", "length_ang": 2.197, "bond_order": 0.43, "charge": -0.7, "hydrogen_bonds_accepted": 0, "angle_from_the_leaving_atom": 86}]}, {"point": "saddle 1", "what": "Between the two ends of its descents, Hf6–Cl10 forms.", "unstable_mode_per_cm": "63i", "that_mode_mostly_changes": ["Hf6–Cl10"], "free_energy_at_25_C_kJ_per_mol": {"ωB97M-V": -42.6, "PBE0-D3(BJ)": -15.8, "r²SCAN-D4": -32.4, "LC-ωPBE-D3(BJ)": -34.4, "ωB97M-V in C-PCM": -79.1}, "energy_without_thermal_terms_by_ωB97M-V_kJ_per_mol": -119.2, "centre": "Hf6", "centre's_charge": 1.72, "centre's_neighbours": [{"atoms": "Hf6–O5", "group": "OH(Ti), which leaves", "length_ang": 2.158, "bond_order": 0.5, "charge": -0.83, "hydrogen_bonds_accepted": 0}, {"atoms": "Hf6–O7", "group": "OH₂", "length_ang": 2.2, "bond_order": 0.45, "charge": -0.69, "hydrogen_bonds_accepted": 0, "angle_from_the_leaving_atom": 74}, {"atoms": "Hf6–O8", "group": "OH", "length_ang": 1.999, "bond_order": 0.88, "charge": -0.84, "hydrogen_bonds_accepted": 0, "angle_from_the_leaving_atom": 152}, {"atoms": "Hf6–O9", "group": "OH₂", "length_ang": 2.285, "bond_order": 0.34, "charge": -0.7, "hydrogen_bonds_accepted": 0, "angle_from_the_leaving_atom": 123}, {"atoms": "Hf6–Cl10", "group": "Cl", "length_ang": 3.252, "bond_order": 0.17, "charge": -0.75, "hydrogen_bonds_accepted": 2, "angle_from_the_leaving_atom": 65}, {"atoms": "Hf6–O12", "group": "OH", "length_ang": 1.994, "bond_order": 0.87, "charge": -0.86, "hydrogen_bonds_accepted": 0, "angle_from_the_leaving_atom": 96}, {"atoms": "Hf6–O13", "group": "OH₂", "length_ang": 2.219, "bond_order": 0.4, "charge": -0.71, "hydrogen_bonds_accepted": 0, "angle_from_the_leaving_atom": 79}]}, {"point": "intermediate 1", "what": "an intermediate with the bond whole, and a new group other than water on the metal", "molecules": "HfTiH₁₃O₁₀Cl", "free_energy_at_25_C_kJ_per_mol": {"ωB97M-V": -78.7, "PBE0-D3(BJ)": -46.0, "r²SCAN-D4": -62.2, "LC-ωPBE-D3(BJ)": -71.5, "ωB97M-V in C-PCM": -118.8}, "energy_without_thermal_terms_by_ωB97M-V_kJ_per_mol": -149.1, "centre": "Hf6", "centre's_charge": 1.6, "centre's_neighbours": [{"atoms": "Hf6–O5", "group": "OH(Ti), which leaves", "length_ang": 2.189, "bond_order": 0.45, "charge": -0.82, "hydrogen_bonds_accepted": 0}, {"atoms": "Hf6–O7", "group": "OH", "length_ang": 2.039, "bond_order": 0.73, "charge": -0.83, "hydrogen_bonds_accepted": 1, "angle_from_the_leaving_atom": 85}, {"atoms": "Hf6–O8", "group": "OH", "length_ang": 2.051, "bond_order": 0.68, "charge": -0.84, "hydrogen_bonds_accepted": 1, "angle_from_the_leaving_atom": 84}, {"atoms": "Hf6–O9", "group": "OH", "length_ang": 1.959, "bond_order": 0.98, "charge": -0.8, "hydrogen_bonds_accepted": 0, "angle_from_the_leaving_atom": 177}, {"atoms": "Hf6–Cl10", "group": "Cl", "length_ang": 2.563, "bond_order": 0.62, "charge": -0.58, "hydrogen_bonds_accepted": 0, "angle_from_the_leaving_atom": 85}, {"atoms": "Hf6–O12", "group": "OH₂", "length_ang": 2.333, "bond_order": 0.3, "charge": -0.69, "hydrogen_bonds_accepted": 0, "angle_from_the_leaving_atom": 84}]}, {"point": "saddle 2", "what": "Between the two ends of its descents, H22 moves from O11 to O13 and H26 moves from O13 to O5.", "unstable_mode_per_cm": "415i", "that_mode_mostly_changes": ["O5–H26", "O13–H26"], "free_energy_at_25_C_kJ_per_mol": {"ωB97M-V": -26.9, "PBE0-D3(BJ)": -9.2, "r²SCAN-D4": -24.8, "LC-ωPBE-D3(BJ)": -25.7, "ωB97M-V in C-PCM": -57.2}, "energy_without_thermal_terms_by_ωB97M-V_kJ_per_mol": -98.0, "centre": "Hf6", "centre's_charge": 1.63, "centre's_neighbours": [{"atoms": "Hf6–O5", "group": "OH(Ti), which leaves", "length_ang": 2.308, "bond_order": 0.33, "charge": -0.78, "hydrogen_bonds_accepted": 1}, {"atoms": "Hf6–O7", "group": "OH₂", "length_ang": 2.254, "bond_order": 0.37, "charge": -0.72, "hydrogen_bonds_accepted": 0, "angle_from_the_leaving_atom": 80}, {"atoms": "Hf6–O8", "group": "OH", "length_ang": 2.036, "bond_order": 0.72, "charge": -0.83, "hydrogen_bonds_accepted": 1, "angle_from_the_leaving_atom": 83}, {"atoms": "Hf6–O9", "group": "OH", "length_ang": 1.943, "bond_order": 1.03, "charge": -0.78, "hydrogen_bonds_accepted": 0, "angle_from_the_leaving_atom": 171}, {"atoms": "Hf6–Cl10", "group": "Cl", "length_ang": 2.576, "bond_order": 0.6, "charge": -0.59, "hydrogen_bonds_accepted": 0, "angle_from_the_leaving_atom": 81}, {"atoms": "Hf6–O11", "group": "OH", "length_ang": 2.072, "bond_order": 0.67, "charge": -0.83, "hydrogen_bonds_accepted": 1, "angle_from_the_leaving_atom": 87}], "other_changing_bonds": [{"atoms": "O5–H26", "length_ang": 1.327, "bond_order": 0.31}, {"atoms": "O11–H22", "length_ang": 1.518, "bond_order": 0.2}, {"atoms": "O13–H22", "length_ang": 1.041, "bond_order": 0.62}, {"atoms": "O13–H26", "length_ang": 1.127, "bond_order": 0.51}]}, {"point": "intermediate 2", "what": "an intermediate with the bond whole, and a new group other than water on the metal", "molecules": "HfTiH₁₁O₉Cl + H₂O", "free_energy_at_25_C_kJ_per_mol": {"ωB97M-V": -41.3, "PBE0-D3(BJ)": -20.0, "r²SCAN-D4": -31.6, "LC-ωPBE-D3(BJ)": -36.9, "ωB97M-V in C-PCM": -71.6}, "energy_without_thermal_terms_by_ωB97M-V_kJ_per_mol": -115.3, "centre": "Hf6", "centre's_charge": 1.62, "centre's_neighbours": [{"atoms": "Hf6–O5", "group": "OH₂(Ti), which leaves", "length_ang": 2.412, "bond_order": 0.25, "charge": -0.69, "hydrogen_bonds_accepted": 0}, {"atoms": "Hf6–O7", "group": "OH₂", "length_ang": 2.272, "bond_order": 0.35, "charge": -0.72, "hydrogen_bonds_accepted": 0, "angle_from_the_leaving_atom": 78}, {"atoms": "Hf6–O8", "group": "OH", "length_ang": 2.039, "bond_order": 0.72, "charge": -0.83, "hydrogen_bonds_accepted": 1, "angle_from_the_leaving_atom": 80}, {"atoms": "Hf6–O9", "group": "OH", "length_ang": 1.933, "bond_order": 1.05, "charge": -0.77, "hydrogen_bonds_accepted": 0, "angle_from_the_leaving_atom": 170}, {"atoms": "Hf6–Cl10", "group": "Cl", "length_ang": 2.565, "bond_order": 0.62, "charge": -0.58, "hydrogen_bonds_accepted": 0, "angle_from_the_leaving_atom": 80}, {"atoms": "Hf6–O11", "group": "OH", "length_ang": 2.035, "bond_order": 0.76, "charge": -0.85, "hydrogen_bonds_accepted": 1, "angle_from_the_leaving_atom": 87}]}, {"point": "saddle 3", "what": "Between the two ends of its descents, Hf6–O5 breaks.", "unstable_mode_per_cm": "70i", "that_mode_mostly_changes": ["O5–Hf6"], "free_energy_at_25_C_kJ_per_mol": {"ωB97M-V": -26.9, "PBE0-D3(BJ)": -1.5, "r²SCAN-D4": -17.1, "LC-ωPBE-D3(BJ)": -21.1, "ωB97M-V in C-PCM": -57.5}, "energy_without_thermal_terms_by_ωB97M-V_kJ_per_mol": -100.6, "centre": "Hf6", "centre's_charge": 1.67, "centre's_neighbours": [{"atoms": "Hf6–O5", "group": "OH₂(Ti), which leaves", "length_ang": 2.804, "bond_order": 0.1, "charge": -0.69, "hydrogen_bonds_accepted": 0}, {"atoms": "Hf6–O7", "group": "OH", "length_ang": 2.068, "bond_order": 0.65, "charge": -0.84, "hydrogen_bonds_accepted": 1, "angle_from_the_leaving_atom": 82}, {"atoms": "Hf6–O8", "group": "OH", "length_ang": 2.051, "bond_order": 0.72, "charge": -0.9, "hydrogen_bonds_accepted": 1, "angle_from_the_leaving_atom": 65}, {"atoms": "Hf6–O9", "group": "OH", "length_ang": 2.074, "bond_order": 0.65, "charge": -0.86, "hydrogen_bonds_accepted": 1, "angle_from_the_leaving_atom": 77}, {"atoms": "Hf6–Cl10", "group": "Cl", "length_ang": 2.559, "bond_order": 0.63, "charge": -0.58, "hydrogen_bonds_accepted": 0, "angle_from_the_leaving_atom": 82}, {"atoms": "Hf6–O11", "group": "OH", "length_ang": 1.979, "bond_order": 0.92, "charge": -0.83, "hydrogen_bonds_accepted": 0, "angle_from_the_leaving_atom": 173}], "other_changing_bonds": [{"atoms": "Ti2–O5", "length_ang": 2.242, "bond_order": 0.24}]}, {"point": "the products' complex", "molecules": "HfH₇O₅Cl + TiH₆O₅", "free_energy_at_25_C_kJ_per_mol": {"ωB97M-V": -67.1, "PBE0-D3(BJ)": -43.8, "r²SCAN-D4": -56.0, "LC-ωPBE-D3(BJ)": -62.9, "ωB97M-V in C-PCM": -106.2}, "energy_without_thermal_terms_by_ωB97M-V_kJ_per_mol": -131.6, "centre": "Hf6", "centre's_charge": 1.62, "centre's_neighbours": [{"atoms": "Hf6–O5", "group": "OH(Ti), which leaves", "length_ang": 4.317, "bond_order": 0, "charge": -0.82, "hydrogen_bonds_accepted": 1}, {"atoms": "Hf6–O7", "group": "OH₂", "length_ang": 2.252, "bond_order": 0.37, "charge": -0.7, "hydrogen_bonds_accepted": 0}, {"atoms": "Hf6–O8", "group": "OH", "length_ang": 1.994, "bond_order": 0.88, "charge": -0.85, "hydrogen_bonds_accepted": 0}, {"atoms": "Hf6–O9", "group": "OH", "length_ang": 2.067, "bond_order": 0.65, "charge": -0.84, "hydrogen_bonds_accepted": 1}, {"atoms": "Hf6–Cl10", "group": "Cl", "length_ang": 2.562, "bond_order": 0.62, "charge": -0.59, "hydrogen_bonds_accepted": 0}, {"atoms": "Hf6–O11", "group": "OH₂", "length_ang": 2.274, "bond_order": 0.35, "charge": -0.72, "hydrogen_bonds_accepted": 0}, {"atoms": "Hf6–O13", "group": "OH", "length_ang": 1.993, "bond_order": 0.89, "charge": -0.85, "hydrogen_bonds_accepted": 0}]}], "barrier": {"at_25_C_kJ_per_mol": {"ωB97M-V": 64.8, "PBE0-D3(BJ)": 74.4, "r²SCAN-D4": 64.8, "LC-ωPBE-D3(BJ)": 68.4, "ωB97M-V in C-PCM": 65.3}, "range_over_the_methods_kJ_per_mol": 9.6, "that_range_as_percent_of_ωB97M-V's_barrier": 15, "by_ωB97M-V_it_runs": "from the reactants' complex to saddle 3", "its_parts_by_ωB97M-V_kJ_per_mol": {"energy_in_a_vacuum": 38.2, "the_continuum": 18.9, "zero_point_energy": 1.0, "thermal_enthalpy": -4.3, "minus_T_times_entropy": 10.9}, "the_same_rise_by_the_structures'_B3LYP-D4_kJ_per_mol": 82.9}, "rates": [{"celsius": 25, "barrier_by_ωB97M-V_kJ_per_mol": 64.8, "log10_of_the_rate_per_second_with_1_mol_per_L_of_etchant_with_its_parts_together": {"ωB97M-V": 1.4, "PBE0-D3(BJ)": -0.2, "r²SCAN-D4": 1.4, "LC-ωPBE-D3(BJ)": 0.8, "ωB97M-V in C-PCM": 1.3}}, {"celsius": 80, "barrier_by_ωB97M-V_kJ_per_mol": 67.2, "log10_of_the_rate_per_second_with_1_mol_per_L_of_etchant_with_its_parts_together": {"ωB97M-V": 2.9, "PBE0-D3(BJ)": 1.6, "r²SCAN-D4": 3.1, "LC-ωPBE-D3(BJ)": 2.5, "ωB97M-V in C-PCM": 2.9}}], "another_path": {"mechanism": "binding first: the metal takes a new group, beside its waters or in place of one, and the bond breaks afterwards", "points": ["the reactants' complex", "saddle 1", "intermediate 1", {"point": "saddle 4", "what": "Between the two ends of its descents, Hf6–O5 breaks.", "unstable_mode_per_cm": "88i", "that_mode_mostly_changes": ["O5–Hf6"], "free_energy_at_25_C_kJ_per_mol": {"ωB97M-V": -26.2, "PBE0-D3(BJ)": 2.4, "r²SCAN-D4": -14.5, "LC-ωPBE-D3(BJ)": -17.2, "ωB97M-V in C-PCM": -58.9}, "energy_without_thermal_terms_by_ωB97M-V_kJ_per_mol": -109.8, "centre": "Hf6", "centre's_charge": 1.62, "centre's_neighbours": [{"atoms": "Hf6–O5", "group": "OH(Ti), which leaves", "length_ang": 2.867, "bond_order": 0.13, "charge": -0.79, "hydrogen_bonds_accepted": 1}, {"atoms": "Hf6–O7", "group": "OH₂", "length_ang": 2.339, "bond_order": 0.3, "charge": -0.71, "hydrogen_bonds_accepted": 0, "angle_from_the_leaving_atom": 58}, {"atoms": "Hf6–O8", "group": "OH", "length_ang": 2.018, "bond_order": 0.85, "charge": -0.85, "hydrogen_bonds_accepted": 0, "angle_from_the_leaving_atom": 141}, {"atoms": "Hf6–O9", "group": "OH", "length_ang": 2.06, "bond_order": 0.66, "charge": -0.85, "hydrogen_bonds_accepted": 1, "angle_from_the_leaving_atom": 82}, {"atoms": "Hf6–Cl10", "group": "Cl", "length_ang": 2.539, "bond_order": 0.65, "charge": -0.56, "hydrogen_bonds_accepted": 0, "angle_from_the_leaving_atom": 72}, {"atoms": "Hf6–O11", "group": "OH₂", "length_ang": 2.315, "bond_order": 0.32, "charge": -0.71, "hydrogen_bonds_accepted": 0, "angle_from_the_leaving_atom": 69}, {"atoms": "Hf6–O13", "group": "OH", "length_ang": 2.021, "bond_order": 0.83, "charge": -0.87, "hydrogen_bonds_accepted": 0, "angle_from_the_leaving_atom": 132}]}, "the products' complex"], "barrier_at_25_C_kJ_per_mol": {"ωB97M-V": 65.4, "PBE0-D3(BJ)": 78.4, "r²SCAN-D4": 67.4, "LC-ωPBE-D3(BJ)": 72.2, "ωB97M-V in C-PCM": 63.6}}, "other_minima": [{"point": "intermediate 3", "what": "an intermediate with the bond whole, and a new group other than water on the metal", "molecules": "HfTiH₉O₈Cl + 2 H₂O", "free_energy_at_25_C_kJ_per_mol": {"ωB97M-V": -89.8, "PBE0-D3(BJ)": -75.0, "r²SCAN-D4": -80.2, "LC-ωPBE-D3(BJ)": -88.0, "ωB97M-V in C-PCM": -122.6}, "energy_without_thermal_terms_by_ωB97M-V_kJ_per_mol": -162.7, "centre": "Hf6", "centre's_charge": 1.62, "centre's_neighbours": [{"atoms": "Hf6–O5", "group": "O(Ti), which leaves", "length_ang": 2.04, "bond_order": 0.7, "charge": -0.75, "hydrogen_bonds_accepted": 0}, {"atoms": "Hf6–O7", "group": "OH", "length_ang": 2.02, "bond_order": 0.79, "charge": -0.82, "hydrogen_bonds_accepted": 1, "angle_from_the_leaving_atom": 95}, {"atoms": "Hf6–O8", "group": "OH", "length_ang": 1.993, "bond_order": 0.89, "charge": -0.85, "hydrogen_bonds_accepted": 0, "angle_from_the_leaving_atom": 100}, {"atoms": "Hf6–O9", "group": "OH₂", "length_ang": 2.273, "bond_order": 0.35, "charge": -0.72, "hydrogen_bonds_accepted": 0, "angle_from_the_leaving_atom": 85}, {"atoms": "Hf6–Cl10", "group": "Cl", "length_ang": 2.545, "bond_order": 0.64, "charge": -0.57, "hydrogen_bonds_accepted": 0, "angle_from_the_leaving_atom": 161}, {"atoms": "Hf6–O11", "group": "OH₂", "length_ang": 2.295, "bond_order": 0.33, "charge": -0.71, "hydrogen_bonds_accepted": 0, "angle_from_the_leaving_atom": 84}]}], "ways_into_side_wells": [{"from": "the reactants' complex", "to": "intermediate 3", "point": "saddle 5", "what": "Between the two ends of its descents, Hf6–Cl10 forms.", "unstable_mode_per_cm": "108i", "that_mode_mostly_changes": ["Hf6–Cl10"], "free_energy_at_25_C_kJ_per_mol": {"ωB97M-V": -55.7, "PBE0-D3(BJ)": -41.3, "r²SCAN-D4": -47.7, "LC-ωPBE-D3(BJ)": -50.4, "ωB97M-V in C-PCM": -76.5}, "energy_without_thermal_terms_by_ωB97M-V_kJ_per_mol": -126.7, "centre": "Hf6", "centre's_charge": 1.73, "centre's_neighbours": [{"atoms": "Hf6–O5", "group": "O(Ti), which leaves", "length_ang": 2.044, "bond_order": 0.72, "charge": -0.76, "hydrogen_bonds_accepted": 0}, {"atoms": "Hf6–O7", "group": "OH₂", "length_ang": 2.226, "bond_order": 0.4, "charge": -0.7, "hydrogen_bonds_accepted": 0, "angle_from_the_leaving_atom": 154}, {"atoms": "Hf6–O8", "group": "OH", "length_ang": 1.962, "bond_order": 0.96, "charge": -0.82, "hydrogen_bonds_accepted": 0, "angle_from_the_leaving_atom": 99}, {"atoms": "Hf6–O9", "group": "OH₂", "length_ang": 2.239, "bond_order": 0.4, "charge": -0.72, "hydrogen_bonds_accepted": 0, "angle_from_the_leaving_atom": 85}, {"atoms": "Hf6–Cl10", "group": "Cl", "length_ang": 3.279, "bond_order": 0.18, "charge": -0.69, "hydrogen_bonds_accepted": 3, "angle_from_the_leaving_atom": 79}, {"atoms": "Hf6–O11", "group": "OH", "length_ang": 1.967, "bond_order": 0.94, "charge": -0.83, "hydrogen_bonds_accepted": 0, "angle_from_the_leaving_atom": 102}]}], "net_reaction": {"about": "That bond's reaction with the neutral reagent, between separate molecules in the continuum with no explicit water, each at 1 mol/L but for water, which is pure. Against eight measured equilibria, ωB97M-V's net reactions are 28 kJ/mol (109%) too favourable for the four in which HF replaces a borate's OH, and 6 (47%) off on average for the rest.", "smiles": "Cl + [OH][Ti]([OH])([OH])[O][Hf]([OH])([OH])[OH] >> [OH][Hf]([OH])([OH])[Cl] + [OH][Ti]([OH])([OH])[OH]", "free_energy_at_25_C_kJ_per_mol": {"ωB97M-V": -28.1, "PBE0-D3(BJ)": -29.9, "r²SCAN-D4": -27.7, "LC-ωPBE-D3(BJ)": -26.2, "CCSD(T)": -16.8, "ωB97M-V in C-PCM": -32.1}, "energy_without_thermal_terms_by_ωB97M-V_kJ_per_mol": -14.4}, "other_saddles_or_held_points": {"about": "These are the structures' own B3LYP-D4 energies, with no thermal terms, above the reactants' complex. None is on the paths above.", "list": [{"between": ["intermediate 3", "intermediate 1"], "is_a_saddle": true, "energy_kJ_per_mol": 49.4, "changing_bonds_ang": ["O–H 1.25", "O–H 1.17"]}, {"between": ["the products' complex", "intermediate 3"], "is_a_saddle": true, "energy_kJ_per_mol": 65.8, "changing_bonds_ang": ["O–Hf 3.41"]}]}, "starts_in_the_search": 9751, "series": ["Hf(OH)₃ bound to a metal through O, in which what changes is the group that leaves", "Hf(OH)₃–OTi(OH)₃ with each etchant"], "structures_ang": {"the separate cluster": ["O -1.868 -0.733 -0.829", "Ti -1.144 0.907 -1.167", "O -2.305 2.249 -0.706", "O -0.776 1.115 -2.953", "O 0.347 0.923 -0.173", "Hf 1.248 -0.377 1.048", "O 1.393 0.320 2.903", "O 3.083 -0.868 0.492", "O -0.031 -1.913 0.957", "H -1.356 -1.322 -0.225", "H -2.682 2.378 0.179", "H -0.194 0.531 -3.464", "H 0.647 0.546 3.477", "H 3.427 -0.907 -0.412", "H 0.211 -2.847 0.873"], "the reactants' complex": ["O 0.399 -2.877 1.224", "Ti 1.572 -1.570 0.752", "O 3.049 -2.366 -0.013", "O 2.061 -0.517 2.232", "O 0.819 -0.402 -0.310", "Hf 0.097 1.538 -0.377", "O 1.568 2.365 -1.436", "O -0.961 3.204 -0.096", "O -1.598 0.579 0.850", "Cl -2.592 -2.316 0.608", "O -1.800 -1.577 -2.317", "O 1.096 1.812 1.585", "O -1.056 0.900 -2.136", "H -0.573 -2.767 1.068", "H 3.591 -1.928 -0.689", "H 2.158 -0.863 3.132", "H 2.317 1.912 -1.846", "H -1.752 3.495 0.374", "H -1.901 -0.366 0.774", "H -2.043 -1.883 -1.408", "H -1.052 -2.136 -2.580", "H -2.391 1.111 1.021", "H 1.487 0.972 1.989", "H 0.631 2.294 2.287", "H -1.348 -0.072 -2.219", "H -1.776 1.457 -2.470"], "saddle 1": ["O 1.246 2.224 2.427", "Ti 0.356 2.222 0.823", "O -0.001 4.020 0.781", "O -1.483 1.731 0.847", "O 0.668 0.175 0.666", "Hf 0.136 -1.503 -0.582", "O 1.156 -0.065 -1.898", "O -0.289 -2.317 -2.358", "O -1.239 -3.189 0.115", "Cl -0.175 -2.006 2.616", "O 1.327 2.225 -0.811", "O 1.712 -2.622 -0.093", "O -1.824 -0.483 -0.376", "H 1.799 1.482 2.719", "H 1.011 -0.052 -2.856", "H -2.144 2.440 0.835", "H 1.271 0.892 -1.563", "H -0.274 -1.940 -3.247", "H -1.120 -3.216 1.095", "H -1.018 -4.073 -0.224", "H 1.333 3.038 -1.339", "H 0.573 -0.225 1.558", "H -0.522 4.551 0.161", "H 1.997 -2.785 0.817", "H -2.675 -0.928 -0.245", "H -1.819 0.403 0.130"], "intermediate 1": ["O 0.418 2.147 -0.719", "Ti -1.284 0.941 -1.394", "O -0.589 0.814 -3.099", "O -2.765 -0.137 -1.639", "O -0.063 -0.584 -0.761", "Hf 1.426 -1.071 0.767", "O 2.360 0.627 0.132", "O 0.062 -0.246 2.057", "O 2.725 -1.603 2.133", "Cl 2.399 -2.646 -1.006", "O -2.124 2.588 -1.539", "O 0.114 -2.969 1.107", "O -1.777 0.969 0.730", "H 0.206 2.796 -0.031", "H 1.220 1.636 -0.385", "H -3.360 -0.303 -0.891", "H 3.104 1.019 0.610", "H 0.183 -0.196 3.014", "H 3.376 -1.944 2.751", "H 0.040 0.116 -3.338", "H -1.690 3.438 -1.375", "H -0.200 -1.321 -1.377", "H -0.794 -2.804 1.410", "H 0.052 -3.651 0.418", "H -1.947 1.853 1.088", "H -1.093 0.531 1.338"], "saddle 2": ["O 1.076 -1.844 -0.975", "Ti 0.132 -2.117 0.543", "O -1.733 -1.732 0.552", "O 1.080 -2.057 2.151", "O 0.214 0.093 0.764", "Hf -0.441 1.708 -0.748", "O -2.284 0.409 -0.767", "O 0.400 0.435 -2.096", "O -1.280 2.991 -1.942", "Cl -1.461 2.718 1.392", "O 1.364 2.648 -0.357", "O -0.034 -3.945 0.445", "O 2.497 0.888 1.035", "H 0.877 -1.005 -1.493", "H -2.341 -2.485 0.499", "H -3.141 0.788 -0.518", "H -2.170 -0.458 -0.248", "H 0.157 0.427 -3.033", "H 1.299 -2.899 2.578", "H -0.421 -4.501 1.140", "H 1.408 3.568 -0.060", "H 2.242 1.718 0.460", "H -0.225 0.303 1.605", "H -1.837 3.601 -2.434", "H 3.134 0.357 0.525", "H 1.488 0.390 0.983"], "intermediate 2": ["O 0.987 -1.862 -0.958", "Ti 0.089 -2.262 0.550", "O -1.721 -1.743 0.624", "O 1.057 -2.145 2.129", "O 0.239 0.139 0.831", "Hf -0.453 1.804 -0.771", "O -2.235 0.395 -0.773", "O 0.463 0.479 -2.022", "O -1.317 3.003 -2.017", "Cl -1.553 2.734 1.351", "O 1.278 2.789 -0.351", "O -0.079 -4.068 0.391", "O 2.716 0.930 0.964", "H 0.833 -0.983 -1.427", "H -2.399 -2.436 0.616", "H -3.107 0.753 -0.545", "H -2.116 -0.454 -0.237", "H 0.261 0.444 -2.968", "H 1.264 -2.957 2.617", "H -0.444 -4.641 1.085", "H 1.317 3.677 0.031", "H 2.389 1.709 0.441", "H -0.178 0.335 1.688", "H -1.817 3.599 -2.580", "H 3.299 0.439 0.365", "H 1.229 0.321 0.966"], "saddle 3": ["O 0.368 -3.352 1.579", "Ti 0.903 -1.901 0.604", "O 2.545 -1.608 1.368", "O 1.406 -2.693 -0.977", "O 1.165 0.055 -0.458", "Hf -0.770 2.056 -0.792", "O -1.443 1.321 1.020", "O 0.920 2.646 0.210", "O -1.646 0.391 -1.663", "Cl 0.472 2.363 -3.008", "O -1.949 3.633 -0.991", "O 0.001 -0.559 1.981", "O -1.047 -1.700 -0.265", "H 0.098 -3.264 2.507", "H 3.086 -0.826 1.175", "H -2.373 1.063 1.101", "H 0.774 -2.835 -1.698", "H 1.600 3.210 -0.182", "H 0.615 -0.157 2.615", "H -0.589 0.198 1.616", "H -2.805 3.660 -1.443", "H -1.780 -1.821 0.359", "H 1.520 0.832 0.033", "H -1.497 0.200 -2.600", "H -1.284 -0.884 -0.831", "H 1.710 -0.029 -1.258"], "the products' complex": ["O -3.478 0.612 -1.543", "Ti -2.332 -0.548 -0.736", "O -2.047 0.468 0.823", "O -3.492 -1.968 -0.647", "O -0.951 -0.445 -2.018", "Hf 2.308 0.613 0.609", "O 0.936 1.163 -1.090", "O 3.183 0.309 2.375", "O 1.608 -1.286 0.186", "Cl 2.430 3.170 0.710", "O 0.368 0.770 1.784", "O -0.888 -1.884 0.175", "O 3.958 0.420 -0.492", "H -3.343 1.536 -1.803", "H -2.568 1.281 0.922", "H -3.199 -2.868 -0.432", "H 0.623 2.069 -1.230", "H 2.855 0.349 3.282", "H 0.105 -1.641 0.179", "H -1.103 -2.174 1.075", "H 0.238 0.537 -1.452", "H -0.558 0.653 1.405", "H 2.097 -1.837 -0.441", "H -1.192 -0.063 -2.877", "H 0.354 0.412 2.684", "H 4.088 0.350 -1.447"], "saddle 4": ["O -3.375 1.017 -0.685", "Ti -2.275 -0.425 -0.504", "O -2.203 -0.474 1.366", "O -3.354 -1.632 -1.370", "O -0.713 0.417 -1.155", "Hf 1.789 0.633 0.226", "O 1.639 -0.302 -1.912", "O 2.568 1.307 1.961", "O 1.361 -1.330 0.681", "Cl 1.286 2.863 -0.877", "O 0.005 1.103 1.625", "O -0.845 -2.068 -0.451", "O 3.697 0.475 -0.420", "H -3.240 1.914 -0.342", "H -2.911 -0.035 1.863", "H -3.026 -2.425 -1.823", "H 2.126 0.120 -2.637", "H 3.519 1.432 2.083", "H 0.034 -1.836 0.003", "H -1.162 -2.893 -0.054", "H 0.677 -0.197 -2.095", "H 0.290 1.219 2.545", "H 1.274 -1.547 1.621", "H -0.816 1.357 -1.382", "H -0.790 0.508 1.635", "H 4.446 0.797 0.099"], "intermediate 3": ["O 1.628 2.993 -0.941", "Ti 0.210 1.825 -0.820", "O -1.377 2.674 -0.803", "O 0.236 0.545 -2.215", "O 0.363 0.806 0.608", "Hf -0.102 -1.018 1.394", "O -1.996 -0.516 1.883", "O 0.693 -0.832 3.211", "O 1.956 -1.631 0.647", "Cl -0.528 -3.519 1.600", "O -0.689 -1.510 -0.770", "O 2.520 -0.949 -1.833", "O -3.186 1.714 0.921", "H 1.546 3.871 -1.346", "H -2.100 2.356 -0.186", "H -0.080 0.750 -3.109", "H -2.550 -0.942 2.552", "H 1.601 -1.018 3.484", "H 1.755 -0.378 -2.086", "H 3.300 -0.377 -1.902", "H -0.395 -0.852 -1.458", "H -0.535 -2.398 -1.129", "H 2.307 -2.518 0.820", "H 2.212 -1.387 -0.297", "H -4.010 1.431 0.497", "H -2.777 0.879 1.278"], "saddle 5": ["O -0.832 -2.182 -2.281", "Ti 0.939 -2.123 -1.849", "O 1.811 -3.681 -2.286", "O 1.686 -0.592 -2.615", "O 1.084 -1.778 -0.121", "Hf 0.892 -0.246 1.219", "O 0.002 1.651 1.971", "O -0.073 -1.186 2.645", "O 1.168 1.093 -0.555", "Cl -2.145 -0.349 -0.013", "O 2.721 -0.083 1.924", "O -1.070 2.433 -1.054", "O -2.512 1.353 2.615", "H -1.425 -1.678 -1.678", "H 1.761 -4.088 -3.166", "H 1.512 -0.330 -3.533", "H -0.956 1.632 2.290", "H -0.964 -1.427 2.928", "H -1.606 1.636 -0.838", "H 0.119 2.477 1.474", "H 3.071 -0.391 2.772", "H -1.252 2.618 -1.988", "H 0.406 1.694 -0.802", "H 1.418 0.604 -1.387", "H -3.068 2.140 2.505", "H -2.688 0.801 1.821"]}, "run_times": ["search by a learned potential (OrbMol-v2) plus a model of solvation (26 atoms): 749 s on 32 vCPUs (AMD EPYC).", "convergence of saddles, with the descents to their ends, by B3LYP-D4 in C-PCM water, in PySCF, 11 runs (26 atoms): 446 to 1,930 s each on 16 vCPUs (AMD EPYC, Intel Xeon).", "relaxation of the lowest candidates by B3LYP-D4 in C-PCM water, in PySCF, 9 runs (26 atoms): 281 to 1,037 s each on 16 vCPUs (AMD EPYC, Intel Xeon).", "search by a learned potential (OrbMol-v2) plus a model of solvation, 6 runs (11 to 26 atoms): 124 to 1,576 s each on 16 vCPUs (AMD EPYC, Intel Xeon).", "vibrations by B3LYP-D4 in C-PCM water, in PySCF, 11 runs (26 atoms): 678 to 1,012 s each on 32 vCPUs (AMD EPYC, Intel Xeon).", "def2-TZVPD single points in PySCF, in four functionals in SMD water, and in ωB97M-V also in C-PCM and a vacuum, 18 runs (26 atoms): 807 to 1,446 s each on 8 vCPUs (AMD EPYC, Intel Xeon).", "relaxation of the lowest candidates by B3LYP-D4 in C-PCM water, in PySCF (15 atoms): 402 s on 8 vCPUs (AMD EPYC).", "vibrations by B3LYP-D4 in C-PCM water, in PySCF (15 atoms): 291 s on 16 vCPUs (AMD EPYC).", "relaxation of the lowest candidates by B3LYP-D4 in C-PCM water, in PySCF, 4 runs (2 to 11 atoms): 16 to 324 s each on 4 vCPUs (AMD EPYC).", "vibrations by B3LYP-D4 in C-PCM water, in PySCF, 4 runs (2 to 11 atoms): 7 to 170 s each on 4 vCPUs (AMD EPYC).", "search by a learned potential (OrbMol-v2) plus a model of solvation, 3 runs (2 to 9 atoms): 9 to 205 s each on 4 vCPUs (AMD EPYC, Intel Xeon).", "def2-TZVPD single points in PySCF, in four functionals in SMD water, and in ωB97M-V also in C-PCM and a vacuum, 5 runs (2 to 15 atoms): 9 to 502 s each on 4 vCPUs (AMD EPYC)."]}